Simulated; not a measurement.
{"molecule": "Bi(SiH3)", "what": "The cross section and rate for the ionisation of (silyl)bismuth by electrons, with its polarisability, in the gas", "formula": "H3BiSi", "ligands": {"SiH3": "silyl"}, "about": "Each species is calculated as one molecule in vacuum, in its lowest form found. Molecules are chosen to fill series, and some have never been made.", "series": ["The ions of M(SiH3), in the gas", "The ions of BiX, in the gas", "The ions of Bi(SiH3)ₙ, in the gas"], "method": {"structure": "The lowest form found of the neutral, a triplet, from starts that the learned potential OrbMol-v2 proposed. It was relaxed in ωB97X-D3(BJ), in PySCF.", "cross_section": "The binary-encounter-Bethe (BEB) model of Kim and Rudd (Phys. Rev. A 50, 3954), a formula with no fitted constant, on the binding and kinetic energies of Hartree–Fock orbitals from PySCF 2.15.1. Those are in def2-TZVP. The level with the largest share (93%) of the orbital that ωB97X-D3(BJ)'s ion lacks is moved to ωB97M-V's vertical ionisation energy, as is any that lies above that, and the others keep Hartree–Fock's energies, which are often too deep. The rates depend strongly on those levels, so they're rougher than the peak. It's the total over all the ions that a collision gives, but leaves out excitation followed by autoionisation. Orbitals of like energies are listed together. Atoms beyond Ne have that basis uncontracted, and SBKJC core potentials, after Huo and Kim (Chem. Phys. Lett. 319, 576). Ionisation from those cores is left out.", "on_G₀W₀'s_levels": "The same sum, on ωB97X-D3(BJ)'s orbitals in that basis, with their binding energies from PySCF's G₀W₀ (density-fitted, by analytic continuation), and with no level moved. Each estimates a band of the photoelectron spectrum, without spin–orbit coupling, though beyond about 20 eV a real band often breaks up into satellites. Levels that DFT puts deeper than 40 eV only keep DFT's energies, and are marked so. A level's make-up is Löwdin's, in the free atoms' orbitals. Each spin has levels of its own, which only roughly stand for the ion's multiplets.", "dipole_and_polarisability": "ωB97M-V without its VV10 term, in PySCF, with all electrons in x2c-TZVPPall and diffuse functions. The polarisability is the electronic part alone, from the dipole in small static fields."}, "checks_against_measurements": ["On 13 measured peak cross sections of main-group molecules (etchants, CO2 and halides of Si, Ga, Ge and Sn), BEB on Hartree–Fock's levels is off by a mean of 1.54 Å² (20.6%), and it misses the limits that were set beforehand (20% in values, 50% in their differences, and 85% of those with the right sign). Its mean signed error is -9.8%, and its largest is 3.71 Å². Its differences between related molecules are 38% off, and 10 of the 11 that are clearly not zero have the right sign. On those 13, BEB on G₀W₀'s levels is off by 22.7%, and misses the limits too. On 7 more (alcohols, oxides of nitrogen and C2H2), which are too few to judge, the two are off by 12.5% and 20.6%, or 16.1% and 19.5% with a rough value for SiMe4.", "The rates, and the cross sections away from the peak, aren't checked.", "On 240 measured photoelectron bands up to 20 eV, of 50 small closed-shell molecules with no metal (matched in order), G₀W₀ is off by a mean of 0.24 eV (1.6%) and at most 1.0 eV, which passes the limit of 3% that was set beforehand. On 58 measured first bands of closed shells, many with heavy atoms, G₀W₀ is off by a mean of 0.15 eV (1.3%) and at most 0.5 eV, which passes the limit of 3% that was set beforehand. Radicals' aren't checked.", "On 16 measured polarisabilities (of hydrides, halides, three metallocenes and OsO4), ωB97M-V is off by a mean of 0.31 Å³ (3.6%), which passes the limit of 6% that was set beforehand, as do its trends. It had no case like this one, so this counts as unchecked."], "vertical_ionisation_energy_eV": {"ωB97M-V": 7.7, "PBE0-D3(BJ)": 7.77, "r²SCAN-D4": 7.88, "B2GP-PLYP-D3(BJ)": 7.71, "CCSD(T)": 7.74}, "Hartree–Fock_orbitals_[binding_eV,kinetic_eV,electrons]": [[8.6, 9.6, 2, "moved to the ionisation energy"], [9.2, 11.6, 1], [9.7, 11.3, 1], [13.2, 14.2, 4], [16.8, 9.8, 1], [18.7, 9.7, 1], [20.0, 7.7, 1], [21.8, 7.3, 1]], "BEB_cross_section_Å²": {"8 eV": 0.138, "10 eV": 1.2, "12 eV": 2.48, "15 eV": 4.29, "20 eV": 6.73, "30 eV": 9.44, "50 eV": 10.5, "70 eV": 10.1, "100 eV": 9.0, "200 eV": 6.34, "500 eV": 3.4, "1000 eV": 1.98}, "its_peak": {"eV": 49, "Å²": 10.5}, "BEB_rate_coefficient_for_Maxwellian_electrons_m³_per_s": {"kT = 2 eV": {"value": 1.3e-15, "with_the_methods'_highest_and_lowest_ionisation_energies": [1.2e-15, 1.3e-15]}, "kT = 3 eV": {"value": 6.7e-15, "with_the_methods'_highest_and_lowest_ionisation_energies": [6.3e-15, 6.7e-15]}, "kT = 5 eV": {"value": 2.9e-14, "with_the_methods'_highest_and_lowest_ionisation_energies": [2.8e-14, 2.9e-14]}, "kT = 10 eV": {"value": 1.1e-13, "with_the_methods'_highest_and_lowest_ionisation_energies": [1e-13, 1.1e-13]}}, "on_G₀W₀'s_levels": {"G₀W₀_levels_[binding_eV,kinetic_eV,electrons,make-up]": [[8.4, 9.8, 2, "94% Bi 6p"], [9.2, 11.6, 1, "48% Bi 6p, 32% Si 3p"], [9.7, 11.6, 1, "50% Bi 6p, 31% Si 3p"], [12.5, 14.2, 4, "56% H 1s, 39% Si 3p"], [16.3, 10.0, 1, "47% Bi 6s, 23% H 1s"], [17.1, 9.7, 1, "37% H 1s, 36% Si 3s"], [18.3, 7.4, 1, "39% Bi 6s, 35% Si 3s"], [19.2, 7.6, 1, "72% Bi 6s"]], "BEB_cross_section_Å²": {"10 eV": 0.738, "12 eV": 1.91, "15 eV": 3.85, "20 eV": 6.46, "30 eV": 9.37, "50 eV": 10.6, "70 eV": 10.1, "100 eV": 9.08, "200 eV": 6.41, "500 eV": 3.44, "1000 eV": 2.01}, "its_peak": {"eV": 50, "Å²": 10.6}, "BEB_rate_coefficient_for_Maxwellian_electrons_m³_per_s": {"kT = 2 eV": 9.2e-16, "kT = 3 eV": 5.5e-15, "kT = 5 eV": 2.6e-14, "kT = 10 eV": 1e-13}, "agreement": "Its first level, at 8.36 eV, is 2% above ωB97M-V's vertical ionisation energy without its spin–orbit shift. Its peak is within 1% of that on Hartree–Fock's levels, and its rate at kT = 3 eV is 19% below theirs."}, "in_ωB97M-V": {"dipole_moment_D": 0.64, "mean_polarisability_Å³": 12.3}, "atoms_in_ωB97X-D3(BJ)_Å": "Bi 0.000 0.000 0.000; Si -0.949 0.465 -2.376; H -1.283 1.904 -2.538; H 0.042 0.100 -3.421; H -2.185 -0.326 -2.615", "run_times": ["ωB97X-D3(BJ) relaxations of a neutral species, with its vibrations, and its single points in four functionals and with spin–orbit coupling, and its ions at that structure, its Hartree–Fock orbitals and its dipole in small fields, in PySCF (5 atoms): 349 s on 4 vCPUs (AMD EPYC).", "ωB97X-D3(BJ) single points of a neutral and its cation, with the neutral's Hartree–Fock orbitals and G0W0 levels, in PySCF (5 atoms): 26 s on 4 vCPUs (AMD EPYC)."]}